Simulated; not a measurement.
{"formula": "TiVC2", "space_group": "P6_3/mmc", "property": "magnetic moments under pressure", "method": {"name": "r²SCAN, from cells of slightly less and more volume with the shape and atoms relaxed, at 0 K", "program": "dft", "known_error": "In our tests of r²SCAN on three strongly magnetic metals, the net moment's fall with pressure was within 12% of the measured one in two of them, but three times too small in YFe₂, and in 29 crystals whose d ln m/d ln V was 1 or more, another meta-GGA found no magnetic order in half, and typically differed by a factor of two in the rest."}, "caution": "The crystal's structure or ground state is in some doubt; see the notes after the results.", "values": {"log_moment_slope_with_log_volume": 3.61, "hydrostatic_bulk_modulus_GPa": 281}, "structure": {"cell": {"a": 2.995, "c": 9.782}, "sites": [["Ti", "2a", 0, 0, 0], ["V", "2c", "1/3", "2/3", 0.25], ["C", "4f", "1/3", "2/3", 0.6289]], "relaxed_in": "r²SCAN", "starting_structure": "a calculated one from the Alexandria database"}, "ground_state": {"method": "r²SCAN", "program": "dft", "energy_above_hull_meV_per_atom": 85, "magnetic_order": "ferromagnetic"}, "notes_on_the_results": {"notes": ["With 2% less and more volume (steps of 0.02 in ln V), and the shape and atoms relaxed, in the same magnetic order, the pressure changes by +5.85 and −5.38 GPa, which is a bulk modulus of 281 GPa. Each 1% of volume changes a by 0.33% and c by 0.34%.", "The integral of the spin density's size, which is 0.17 μB per atom, changes by −7.14% when squeezed and by +7.30% when stretched, so d ln m/d ln V is 3.61. The net moment changes by −0.040 and +0.040 μB per formula unit.", "The remaining notes are on the crystal's structure and ground state.", "Another structure of this formula, one from the Materials Project in space group R-3m, lies 61 meV per atom below the crystal.", "DFT often gives a metal weak moments that the real one lacks, so this one's may not be real."]}, "run_times": {"this_property": ["r²SCAN relaxation in a fixed cell, 7 runs (8 atoms, 1,445 k-points, spin-polarised): from 7 s to 12 s (both of those: 3 steps) on 16 vCPUs (AMD EPYC), summing to 69 s."]}}